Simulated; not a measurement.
{"formula": "La2AgAl2", "space_group": "C2/m", "property": "relaxed structure and formation energy", "method": {"name": "r²SCAN", "program": "dft", "known_error": "On alloys and other crystals with few anions or none in our tests, it missed measured formation enthalpies by 0.05 eV per atom and volumes by 1.5% on average. Its competing phases and elements may have used any of our builds. Put on one zero, their energies agreed within 0.13 meV per atom in nine of ten, but about one magnetic run in fifty ended in another state."}, "notes": ["DFT took every step of the relaxation. No distortion of lower symmetry was looked for, except any that an order of spins or orbitals brings, so the crystal may be unstable against one.", "The hull is built from a list of measured and predicted phases of these elements, in the same method. Most of those were relaxed by a learned potential and then loosely by DFT, which in a few left the potential's cell as it was.", "In our tests the cohesive energies of 22 transition metals missed by 0.4 eV per atom on average, and a compound carries its elements' errors in proportion.", "The states at the Fermi level are averaged over about 0.1 eV.", "A label such as La1 counts that element's sites, in the structure's order.", "The formation energy is relative to double hcp La, fcc Ag and fcc Al.", "Our list of phases has no other structure of this formula, so none was compared."], "caution": "Some of these results are doubtful; see the notes after them.", "values": {"formation_energy_eV_per_atom": -0.404, "energy_above_hull_meV_per_atom": 45, "cohesive_energy_eV_per_atom": 3.99, "band_gap_eV": 0.0, "states_at_fermi_level_per_eV_per_atom": 0.56, "unenhanced_sommerfeld_coefficient_mJ_per_K2_per_mol_of_atoms": 1.31, "density_g_per_cm3": 5.79, "volume_Å3_per_atom": 25.21, "magnetic_order": "none", "dimensions_of_bonding": 3, "is_polar": false, "nearest_neighbours_Å": {"Ag–Al": 2.67, "La–Ag": 2.93}, "neighbours": {"La1": "4 Ag (1 at 2.93, 2 at 3.62 and 1 at 3.70 Å), 7 Al at 3.19 to 3.74 Å and 5 La at 3.77 to 3.98 Å", "La2": "3 Ag (1 at 3.13 and 2 at 3.33 Å), 5 Al (4 at 3.25 and 1 at 3.44 Å) and 5 La at 3.43 to 3.91 Å", "Ag": "3 Al (1 at 2.67 and 2 at 2.78 Å) and 7 La at 2.93 to 3.70 Å", "Al1": "2 Ag at 2.78 Å, 2 Al at 2.83 and 2.93 Å and 6 La at 3.36 to 3.74 Å", "Al2": "1 Ag at 2.67 Å, 2 Al at 2.70 and 2.83 Å and 6 La (2 at 3.19 and 4 at 3.25 Å)"}, "lowest_mixture_of_other_formulas": [{"formula": "LaAgAl", "space_group": "Imm2", "share_of_atoms": 0.6, "formation_energy_eV_per_atom": -0.439, "structure_is_by_analogy": true}, {"formula": "LaAl", "space_group": "Cmcm", "share_of_atoms": 0.4, "formation_energy_eV_per_atom": -0.466, "structure_is_from": "the Materials Project"}], "energy_above_that_mixture_meV_per_atom": 45}, "structure": {"cell": {"a": 12.028, "b": 4.816, "c": 9.467, "beta": 113.16}, "sites": [["La", "4i", 0.114, 0, 0.3945], ["La", "4i", 0.1469, 0, 0.0148], ["Ag", "4i", 0.2192, 0, 0.7315], ["Al", "4i", 0.4068, 0, 0.3437], ["Al", "4i", 0.4607, 0, 0.8454]], "relaxed_in": "r²SCAN", "before_relaxation": {"source": "a calculated one from the Alexandria database", "space_group": "C2/m", "cell": {"a": 11.829, "b": 4.841, "c": 9.584, "beta": 112.99}, "sites": [["La", "4i", 0.1105, 0, 0.3902], ["La", "4i", 0.1521, 0, 0.0283], ["Ag", "4i", 0.2182, 0, 0.7293], ["Al", "4i", 0.4059, 0, 0.3508], ["Al", "4i", 0.4679, 0, 0.8472]]}}, "notes_on_the_results": {"notes": ["Started from a learned potential's guess instead, DFT relaxes the crystal into another form, which isn't clearly lower.", "No lower state came from starting with parallel or opposed spins."]}, "run_times": {"relaxation_and_ground_state": ["The learned potential PET-MAD, first guess at the structure, which DFT may not use (10 atoms): 11 s on 4 vCPUs (AMD EPYC).", "r²SCAN single point, 7 runs (10 atoms): from 10 s (120 k-points, light settings) to 25 s (36 k-points, spin-polarised) on 4 vCPUs (Intel Xeon), summing to 1.9 min.", "r²SCAN single point, 18 runs: from 5 s (10 atoms, 120 k-points, spin-polarised, light settings) to 61 s (20 atoms, 90 k-points, spin-polarised, light settings) on 16 vCPUs, summing to 5.8 min.", "r²SCAN relaxation, 3 runs (10 atoms): from 5 s (64 k-points, 5 steps) to 10 s (180 k-points, 5 steps) on 16 vCPUs, summing to 23 s.", "r²SCAN single point with band energies (10 atoms, 192 k-points, bands at 254 k-points): 23 s on 16 vCPUs (Intel Xeon).", "Together these used 1.9 vCPU-hours."]}}